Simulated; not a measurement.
{"property": "XPS core-level shifts at a defect", "host": "hexagonal La₂O₃", "formula": "La2O3", "space_group": "P-3m1", "defect": "Hf on a site of La next to an interstitial H", "symbol": "Hf_La–H_i(0)", "charge": 0, "series": ["Core-level shifts of Hf in hexagonal La₂O₃", "Core-level shifts of the host's atoms around a guest on a site of La next to an interstitial H in hexagonal La₂O₃"], "method": "Every value is calculated by DFT, and not measured, in the plane-wave PAW program VASP 6.6.1. The cell has 120 sites, on a lattice from r²SCAN in our DFT code, with one mean-value k-point, a cutoff of 410 eV and the PAW files H, Hf_sv_GW, La and O. The start is the lowest state of this charge in an earlier search of many sites, shapes and spins, in r²SCAN and HSE06. Its relaxation is in the meta-GGA r²SCAN, as a closed shell. That state's bonds, charges and core levels are used to choose at most three atoms, within 5.5 Å of the defect. On that structure, r²SCAN, the screened hybrid HSE06 and the GGA PBEsol give each one's binding energy as the difference of two total energies (ΔSCF), without and with a whole core hole. Its electron leaves the cell, the valence electrons relax, and the atoms and the other core electrons are held. The hole has no spin, and there is no spin–orbit coupling. Such an energy holds a constant of the PAW file, so only its shift is given, from a reference in the same supercell. Our own code aligns each cell with the perfect one by its far atoms' core levels, and takes out the potential of a charged defect's images, as Kumagai and Oba's point charges (Phys. Rev. B 89, 195205) in the crystal's calculated static permittivity. Bader charges are from critic2, with the smooth valence density summed in the whole density's basins, so they can differ from all-electron ones. The warm-ups start from neutral atoms' density, which in a charged cell draws a harmless warning from VASP's mixer (BRMIX).", "definitions": "A positive shift is to a higher binding energy. It's that between two peaks of one sample, with one Fermi level, in the limit of few defects. A defect that moves the Fermi level also moves all the peaks together, which isn't counted. A charged defect's own potential is counted, with no screening by free carriers or by a nearby defect of the other sign. The initial-state part is from the Kohn–Sham core level in the ground state, and the screening part is the rest, which is negative where the electrons screen the hole better than at the reference. The final state is the one that an SCF with a closed shell reached, and there are no satellites, widths or intensities. Few atoms lie beside a dilute defect, so a shift doesn't show that its peak could be seen. A small v is a vacancy.", "lab_check": "This method missed its lab check, whose mark was a mean miss of 25%. On 36 shifts of a host's atom with one or two known bonds changed, r²SCAN's mean miss was 0.63 eV, or 56% of the measured shifts' mean size (59% in HSE06 and 52% in PBEsol). Of the 34 that were measured at 0.3 eV or more, it gave 33 the right sign and 1 almost no shift, but it gave the smaller shift of Si–H in silicon the wrong sign. All are lines of O, C, Si, Ge or As, so no metal's line was checked, and none was measured at a lone defect in a bulk crystal. They are of the same bond at a surface, at an interface or in a film, where its strain, screening and charge differ. Our shift was too large in 13 of the 14 where our defect was charged (mostly O–H), and too small in 15 of the 22 where it was neutral. On 6 shifts between two forms of a guest, mostly in heavily doped or implanted samples, r²SCAN's mean miss was 2.55 eV (89%), with every sign right. Most of that miss is from two shifts in SiO₂ between forms of opposite charge, which it made about 2.5 times too large.", "known_error": "In our tests in r²SCAN, a cell about twice as large moved 35 shifts at 16 charged defects by a mean 0.02 eV (1.5% of their mean size) and at most 0.08, and 12 shifts at 6 neutral ones by a mean 0.04 eV (6%) and at most 0.15, at a deep defect in silicon. A cutoff of 600 eV with harder PAW files for the light elements moved 20 shifts by a mean 0.01 eV (0.7%). Like atoms' core levels in the perfect cells differ by up to 0.04 eV, and mostly by under 0.01, so a shift of under 0.1 eV means little. Searching 61 defects again, with three times the random moves, found a lower state at 7 of their 183 stable charges (4%).", "notes": ["A list of an atom's neighbours stops at twelve or fourteen, and may skip mere contacts, so more atoms can lie within its range of lengths.", "H has no core level.", "In our tests on a few gas molecules, this PAW file for Hf, with its frozen core, made Hf 4f shifts from the HfO₂ molecule's line about 0.3 eV (19%) larger than all-electron ΔSCF's in PySCF."], "lines": [{"line": "Hf 4f", "atom": "Hf2", "which": "the defect's own Hf", "neighbours_in_r²SCAN": "6 O at 2.09 to 2.18 Å", "Bader_charge_in_r²SCAN_e": 2.59, "against": "the line of Hf_La(+1) in the same crystal", "shift_eV": {"r²SCAN": -0.12, "HSE06": -0.13, "PBEsol": -0.12}, "agreement_between_methods": "The three methods agree on the sign. They span 0.01 eV, or 8% of their mean size.", "parts_in_r²SCAN_eV": {"initial_state": -0.12, "screening": 0.0}, "alignment_and_images_included_in_r²SCAN_eV": -0.07, "reference_sites_in_r²SCAN": [{"neighbours": "6 O at 2.11 to 2.17 Å", "Bader_charge_e": 2.59}]}, {"line": "O 1s", "atom": "O9", "which": "the O whose bonds the defect changes most, or one of several such, which is on or near a site of its own, 2.2 Å from the nearest part of the defect", "neighbours_in_r²SCAN": "1 Hf at 2.18 Å and 4 La at 2.67 to 2.79 Å", "Bader_charge_in_r²SCAN_e": -1.42, "against": "the line of O on the same kind of site in the perfect crystal", "shift_eV": {"r²SCAN": 0.47, "HSE06": 0.48, "PBEsol": 0.42}, "shift_from_the_mean_line_of_all_its_sites_eV": {"r²SCAN": 0.21, "HSE06": 0.21, "PBEsol": 0.17}, "agreement_between_methods": "The three methods agree on the sign. They span 0.06 eV, or 13% of their mean size.", "parts_in_r²SCAN_eV": {"initial_state": 0.33, "screening": 0.14}, "alignment_and_images_included_in_r²SCAN_eV": -0.04, "reference_sites_in_r²SCAN": [{"is_this_atom's": true, "share": 0.33, "neighbours": "6 La at 2.73 Å", "Bader_charge_e": -1.44, "shift_from_the_mean_eV": -0.26}, {"share": 0.67, "neighbours": "4 La at 2.37 to 2.45 Å", "Bader_charge_e": -1.36, "shift_from_the_mean_eV": 0.13}]}, {"line": "O 1s", "atom": "O3", "which": "of the O at and around the defect, the one with the largest negative initial-state shift, which is part of the defect itself, on no site of O's own or sharing one", "neighbours_in_r²SCAN": "4 La at 2.31 to 2.59 Å and 3 O at 2.86 to 2.87 Å", "Bader_charge_in_r²SCAN_e": -1.36, "against": "the mean line of O's sites in the perfect crystal", "shift_eV": {"r²SCAN": -0.17, "HSE06": -0.17, "PBEsol": -0.16}, "agreement_between_methods": "The three methods agree on the sign. They span 0.01 eV, or 6% of their mean size.", "parts_in_r²SCAN_eV": {"initial_state": -0.32, "screening": 0.15}, "alignment_and_images_included_in_r²SCAN_eV": -0.04, "reference_sites_in_r²SCAN": [{"share": 0.33, "neighbours": "6 La at 2.73 Å", "Bader_charge_e": -1.44, "shift_from_the_mean_eV": -0.26}, {"share": 0.67, "neighbours": "4 La at 2.37 to 2.45 Å", "Bader_charge_e": -1.36, "shift_from_the_mean_eV": 0.13}]}], "structure_in_r²SCAN": {"shape": "One H lies between the sites, with 6 La at 2.45 to 2.83 Å and 6 O at 2.53 to 2.73 Å. One Hf lies on a 7-fold site of La, with 6 O at 2.09 to 2.18 Å. One O lies between the sites, with 4 La at 2.31 to 2.59 Å and 3 O at 2.86 to 2.87 Å. A 4-fold site of O is empty, 4.48 Å from the H, 2.65 Å from the Hf and 1.04 Å from the O. The empty site of O is of kind 2 of 2, which has 4 La at 2.37 to 2.45 Å in the perfect crystal.", "largest_force_eV_per_Å": 0.03, "triplet_above_the_closed_shell_at_this_structure_and_k_point_eV": 4.04, "nearest_and_most_shifted_atoms": {"columns": "atom, x, y and z (Å from the defect's middle), Bader charge (e), and initial-state shift (eV; Hf 4f, La 3d and O 1s) from its own site in the perfect crystal, or for one of the defect's own atoms from its reference", "rows": ["H1 0.000 -3.272 0.362 -0.60 –", "Hf2 0.000 1.136 1.993 +2.59 -0.12", "O3 0.000 1.049 -1.695 -1.36 -0.32", "O4 0.000 -0.695 0.984 -1.37 +0.18", "O5 1.613 2.047 0.983 -1.38 +0.20", "O6 -1.612 2.047 0.983 -1.38 +0.20", "O7 -1.555 0.242 3.198 -1.42 +0.30", "O8 1.556 0.242 3.198 -1.42 +0.30", "O9 0.001 2.969 3.170 -1.42 +0.33", "La10 -1.982 2.207 -1.420 +2.08 +0.01", "La11 1.983 2.206 -1.420 +2.08 +0.01", "La12 0.000 -1.259 -1.359 +2.08 +0.01", "La13 -1.817 -2.283 1.681 +2.06 +0.21", "La14 1.817 -2.283 1.681 +2.06 +0.21", "O15 2.062 -2.248 -0.697 -1.35 +0.01", "O16 -2.062 -2.249 -0.697 -1.35 +0.01", "La17 -3.795 1.125 1.773 +2.08 +0.23", "La18 3.796 1.125 1.773 +2.08 +0.22", "La19 -3.996 -1.141 -1.317 +2.09 -0.22", "La20 3.996 -1.141 -1.316 +2.09 -0.22"]}, "references": {"Hf_La(+1)": "One O lies between the sites, with 4 La at 2.30 to 2.57 Å and 3 O at 2.85 to 2.87 Å. One Hf lies on a 7-fold site of La, with 6 O at 2.11 to 2.17 Å. A 4-fold site of O is empty, 1.06 Å from the O and 2.64 Å from the Hf. Those two atoms are 3.70 Å apart. The empty site of O is of kind 2 of 2, which has 4 La at 2.37 to 2.45 Å in the perfect crystal."}, "primitive_cell_Å": ["3.9352 0.0000 0.0000", "-1.9676 3.4080 0.0000", "0.0000 0.0000 6.1270"], "supercell_matrix": [[2, 4, 0], [2, -2, 0], [-1, -2, -2]], "nearest_image_Å": 13.6}, "run_times": ["r²SCAN relaxation in VASP, with core levels and a triplet's single point, 2 runs (120 to 121 atoms): 3,198 to 3,326 s each on 16 vCPUs (AMD EPYC).", "r²SCAN relaxation of the perfect cell in VASP, with core levels (120 atoms): 1,021 s on 16 vCPUs (AMD EPYC).", "r²SCAN single point in VASP, and its Bader charges in critic2, 3 runs (120 to 121 atoms): 481 to 653 s each on 16 vCPUs (AMD EPYC).", "r²SCAN single points without a core hole and with each, in VASP, from a semilocal warm-up, 3 runs (120 to 121 atoms): 1,799 to 5,564 s each on 16 vCPUs (AMD EPYC, Intel Xeon).", "HSE06 single point without a core hole, in VASP, from a semilocal warm-up, 3 runs (120 to 121 atoms): 1,555 to 1,659 s each on 16 vCPUs (AMD EPYC, Intel Xeon).", "HSE06 single point with a core hole, in VASP, from a semilocal warm-up, 6 runs (120 to 121 atoms): 1,027 to 2,351 s each on 16 vCPUs (AMD EPYC, Intel Xeon).", "PBEsol single points without a core hole and with each, in VASP, from a semilocal warm-up, 3 runs (120 to 121 atoms): 527 to 1,007 s each on 16 vCPUs (AMD EPYC, Intel Xeon).", "PBEsol single point without a core hole, in VASP, from a semilocal warm-up (120 atoms): 292 s on 16 vCPUs (AMD EPYC)."]}